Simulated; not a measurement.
{"formula": "K2U(PO4)2", "space_group": "P-3", "property": "effective masses", "method": {"name": "r²SCAN+U without spin–orbit coupling or phonons, as the bare bands' conductivity masses, averaged over each edge's carriers at 300 K", "program": "The DFT code and BoltzTraP2 26.3.1"}, "notes": ["A carrier's mass is the harmonic mean over directions.", "The distance to the next band is the least at one k-point, among the states within 0.1 eV of the edge.", "A density-of-states mass is that of one band with both spins which would hold as many carriers.", "The moments are held in their order, which a real crystal may have lost at 300 K. Another order, even of nearly the same energy, can halve or double a heavy mass.", "Values are capped at 50 mₑ. A heavier mass is only rough, and the interpolation's noise can make it far too light.", "These masses can depend strongly on the U, and with the same U two codes differed by a quarter in one of our tests. Real carriers in such a crystal may hop as small polarons, which are left out.", "In reality an actinide's 5f bands are much changed by spin–orbit coupling and by correlation, which are left out, so the figures for any edge that is made of them are only a rough guide.", "The remaining notes are on the crystal's structure and ground state.", "The ground state's moments on uranium are the spins alone, without the orbital moments that spin–orbit coupling brings. The real moments on uranium, and their order, may be quite different, or they may vanish.", "In our tests on UO₂, CeO₂ and CeF₃, the gap in r²SCAN+U was about 1 to 3 eV too narrow (against the measured gaps in Chen and Kaltsoyannis, J. Phys. Chem. C 126, 11426, 2022; Lukens et al., Chemical Science, 2023; and Itoh et al., Journal of Luminescence, 2009).", "With spin–orbit coupling a gap in r²SCAN+U is usually too narrow, so it needn't be nearer the real one than the gap without.", "r²SCAN+U can choose the wrong magnetic order, or give one to a crystal that really has none."], "caution": "Some of these results are doubtful; see the notes after them.", "values": {"electron_mass_mₑ": 14, "electron_masses_by_direction_mₑ": {"in the ab plane": 9.4, "along c": "over 50"}, "electron_density_of_states_mass_mₑ": 12, "effective_density_of_conduction_states_at_300_K_per_cm3": 1e+21, "conduction_bottom_at": "L", "distance_to_the_next_conduction_band_of_its_spin_eV": 0.0, "distance_to_the_conduction_bottom_of_the_other_spin_eV": 0.79, "hole_mass_mₑ": "over 50", "hole_masses_by_direction_mₑ": {"in the ab plane": "over 50", "along c": "over 50"}, "hole_density_of_states_mass_mₑ": 30, "effective_density_of_valence_states_at_300_K_per_cm3": 4.1e+21, "valence_top_at": "L", "distance_to_the_next_valence_band_of_its_spin_eV": 0.07, "distance_to_the_valence_top_of_the_other_spin_eV": 1.84}, "structure": {"cell": {"a": 5.21, "c": 9.422}, "sites": [["K", "2d", "1/3", "2/3", 0.3567], ["U", "1a", 0, 0, 0], ["P", "2d", "1/3", "2/3", 0.7952], ["O", "2d", "1/3", "2/3", 0.6349], ["O", "6g", 0.0702, 0.3748, 0.8537]], "relaxed_in": "r²SCAN+U (U = 1 eV on uranium)", "starting_structure": "a guess, made by putting other elements into another crystal's structure, and relaxing or resizing it with learned potentials"}, "ground_state": {"method": "r²SCAN+U", "program": "dft", "energy_above_hull_meV_per_atom": 0, "magnetic_order": "ferromagnetic", "kind_of_order_is_decided_in_this_method": false}, "notes_on_the_results": {"notes": ["Electrons, whose edge lies at L: 9.43 mₑ in the ab plane and 980 along c, with a harmonic mean of 14.1. Their density-of-states mass, that of one band with both spins which would hold as many carriers as all their valleys do, is 11.8 mₑ. At the edge's own wavevector, the next band of its spin lies 0.15 eV higher. Among the states within 0.1 eV of the edge, that vertical distance falls to zero. The other spin's edge lies about 0.79 eV higher.", "Holes, whose edge lies at L: 1500 mₑ in the ab plane and 1300 along c, with a harmonic mean of 1400. Their density-of-states mass, that of one band with both spins which would hold as many carriers as all their valleys do, is 30.0 mₑ. At the edge's own wavevector, the next band of its spin lies 0.08 eV lower. Among the states within 0.1 eV of the edge, that vertical distance falls to about 0.07 eV. The other spin's edge lies about 1.84 eV lower.", "The gap of these bands, 2.12 eV, is well under HSE06's, 3.56, so their edges may be other states than the real ones, or have other shapes.", "The remaining notes are on the crystal's structure and ground state.", "The magnetic order is undecided, since the lowest states are too close to rank with confidence."], "on_the_method": {"known_error": "We have no test on magnets or on bands as narrow as its electrons' and holes', whose masses depend strongly on the functional and the U, and whose real carriers often hop as small polarons."}}, "run_times": {"this_property": ["r²SCAN+U single point with band energies, 4 runs (13 atoms, 196 k-points, spin-polarised): from 18 s (bands at 52 k-points) to 63 s (bands at 320 k-points) on 16 vCPUs, summing to 2.4 min.", "BoltzTraP2, band interpolation and Boltzmann transport (13 atoms, 4 bands, 141 irreducible k-points): 4 s on 4 vCPUs (AMD EPYC).", "Together these used 39 vCPU-minutes."]}}